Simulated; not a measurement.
{"material": "amorphous SiO₂/largely crystalline HfO₂ with an oxide layer of 50% Al and 50% Eu", "family": "dipole layers between amorphous silica and largely crystalline hafnia", "design": {"dopant": "Eu", "codopant": "Al", "share": 50}, "added_cations_1e14_per_cm2": {"Al": 3.63, "Eu": 3.63}, "method": "Learned potentials made this structure. NEP89 quenched the two films, and PET-MAD relaxed them, and then, with every mass set to 25 u, melted the middle of the stack at 5000 K, held it at 3200 K for 4.5 ps, cooled it to 1400 K in 9 ps and then to 100 K, and relaxed it. r²SCAN in VASP at 420 eV (PAW, Γ point, dipole correction) then relaxed it for up to 12 steps, towards 0.12 eV/Å. Atoms tagged 0 stayed where the potentials put them, and those tagged 2 moved as one body. A threshold shift is the vacuum step of a blank, which is the same stack with a layer of HfO₂, less this stack's. The learned potential is poor for open 4f shells, so it melted Y in place of Eu, and only the DFT relaxation tells the two apart. There Eu is trivalent, with its 4f electrons held in the core, so their levels are left out of the gap. Our DFT code has no PAW file of Eu, Gd or Yb with 4f in the core, so VASP calculated these cells. The undoped ones are our DFT code's.", "check_against_measurements": "This method missed its check: for six elements, differences between mean shifts were 0.32 V off, where 0.25 was allowed and predicting no change gives 0.44. That supports a large change's direction, and not its size. The other quantities are unchecked. Measured with Al alone, in other stacks: +40 mV for each 10¹⁴/cm² (Suarez-Segovia et al., IEEE Electron Device Letters), and +0.12 V for 0.56 nm of its oxide (Zheng et al., IEEE Transactions on Electron Devices, 2022). No measured shift was compared for Eu.", "limits": "There is no silicon channel, gate metal or fixed charge, and the layer was put at the interface by hand. The potentials have no explicit long-range electrostatics. PET-MAD's energies favour large dipoles more than r²SCAN's do, so it probably exaggerates differences between layers. The slab's free faces can set its gap. The melt's height is fixed by an assumed volume for each oxide, which the added thickness mostly repeats.", "note": "This is one small glass. Its step scatters from glass to glass by 0.6 to 1.2 V, depending on the layer, so only the mean of many is a prediction. A state's shares are of its weight inside VASP's PAW spheres, and another division would give other shares.", "zero_of_the_shifts": "The blank only adds HfO₂ to HfO₂, which should shift nothing, yet its vacuum step lies 0.26 ± 0.05 V from that of the stack with no layer, for an unknown cause. So the zero of these shifts is unsure by about that much, and those from the blank were mostly more negative than the measured ones. This layer's mean shift is negative from the blank and positive from the stack with no layer, so the calculation doesn't show which way it moves a threshold.", "threshold_shift_of_all_cells_V": {"mean": -0.202, "standard_error": 0.072, "cells": 128, "mean_from_the_stack_with_no_layer": 0.062}, "r2SCAN": {"vacuum_step_hafnia_less_silica_eV": -1.625, "slab_gap_eV": 3.786, "highest_filled_state_shares": {"Si": 0.0, "O": 0.9, "Hf": 0.07, "Al": 0.0, "Eu": 0.03}, "lowest_empty_state_shares": {"Si": 0.0, "O": 0.15, "Hf": 0.85, "Al": 0.0, "Eu": 0.0}, "threshold_shift_V": -0.467, "largest_force_left_eV_per_angstrom": 0.104, "dopants": {"Al": {"effective_coordination_number": 4.34, "oxygen_bond_angstrom": 1.802, "share_of_its_oxygens_on_Si": 0.35, "share_of_its_oxygens_on_Hf": 0.59}, "Eu": {"effective_coordination_number": 4.88, "oxygen_bond_angstrom": 2.298, "share_of_its_oxygens_on_Si": 0.24, "share_of_its_oxygens_on_Hf": 0.65}}, "Si_O_Si_bridges": 43, "oxygens_on_one_Si": 10, "O_O_bonds": 0}, "structure_from_the_learned_potentials": {"cell_angstrom": [10.5, 10.5, 29.0], "elements": "Si O Si Si Si O O O O Si O O Si O O O O O Si O O Si O O Si Si O Si O Si O O O O Si O O Si O Si O O O Si Si O Si Si Si O Si O O O Si O O O O O O O O Si O O O O O Si O O O Hf Hf Hf Hf Hf Hf O Hf O Hf O O O O O Hf Hf O O O O Hf O O O Hf O O O O O Hf O O O O Hf Hf Hf Hf O O O O O O O O Hf O Hf O O O Hf O O O O Hf O O O O Hf O Hf O O Hf O O Al O O O Eu Eu O O Al O O Al Al O O Eu O Eu O", "tags": "11110110001110111110001100100110001001000111100100111100011001000011011112122121111121212221122221111212121121221211221111211221112211222222122211111111111111111111", "positions_angstrom": [[9.058, 7.688, 12.262], [1.058, 0.209, 11.793], [5.715, 8.905, 10.786], [2.32, 7.399, 9.59], [8.864, 7.868, 6.432], [10.318, 2.418, 12.227], [9.389, 4.038, 10.393], [5.533, 2.681, 6.77], [7.373, 4.471, 6.13], [2.384, 2.802, 8.985], [4.502, 9.904, 10.391], [7.622, 1.798, 12.198], [5.188, 6.0, 11.837], [10.433, 10.126, 8.661], [2.223, 8.677, 10.593], [8.588, 1.047, 9.881], [8.67, 7.952, 10.674], [3.356, 1.786, 9.813], [7.78, 7.446, 9.432], [9.747, 3.645, 5.481], [7.304, 3.575, 8.574], [9.928, 2.061, 5.861], [1.709, 10.264, 15.49], [8.29, 6.329, 15.552], [4.35, 5.27, 8.89], [6.373, 3.944, 7.28], [1.687, 6.249, 10.529], [0.784, 9.171, 7.649], [3.167, 4.187, 8.771], [2.073, 5.592, 11.975], [1.506, 4.115, 11.698], [6.188, 0.344, 5.751], [8.029, 0.079, 7.596], [1.421, 7.861, 8.334], [0.25, 3.398, 10.99], [2.064, 2.247, 7.522], [4.922, 0.519, 8.104], [7.292, 0.966, 10.881], [10.311, 8.581, 6.512], [8.949, 4.845, 6.263], [3.718, 6.763, 8.969], [5.316, 7.72, 11.851], [9.029, 6.127, 12.71], [8.515, 4.533, 9.127], [4.645, 0.844, 9.647], [1.906, 10.106, 6.965], [2.13, 1.106, 6.389], [0.895, 1.344, 12.936], [5.07, 1.144, 6.604], [5.334, 5.141, 7.621], [1.412, 9.135, 11.924], [2.433, 8.974, 13.157], [5.962, 1.595, 10.207], [7.743, 5.854, 9.592], [7.746, 10.481, 5.991], [3.649, 1.097, 5.805], [9.071, 6.394, 5.758], [5.187, 5.268, 10.344], [6.838, 9.95, 11.381], [9.815, 1.931, 7.49], [0.899, 1.515, 5.39], [8.084, 8.402, 13.343], [9.45, 4.824, 7.82], [9.256, 0.728, 8.429], [8.181, 7.773, 7.917], [7.981, 8.925, 5.551], [3.664, 5.69, 12.325], [10.255, 0.906, 14.081], [8.751, 1.072, 5.274], [2.635, 9.114, 14.756], [6.315, 8.134, 9.513], [0.948, 2.73, 9.7], [0.553, 5.648, 16.05], [7.026, 9.09, 23.297], [6.834, 5.539, 19.422], [8.776, 6.506, 22.198], [5.274, 1.254, 22.196], [8.22, 3.822, 16.743], [5.274, 6.504, 22.199], [7.181, 0.639, 14.783], [3.341, 3.461, 19.769], [4.892, 9.082, 19.562], [7.916, 0.314, 16.695], [1.684, 6.826, 20.176], [1.773, 10.385, 23.667], [8.813, 2.124, 20.158], [0.029, 5.098, 21.719], [1.332, 2.222, 16.419], [0.025, 9.093, 23.298], [1.774, 6.504, 22.203], [0.021, 10.347, 21.714], [3.474, 6.612, 17.887], [1.397, 4.134, 19.342], [3.523, 10.342, 21.712], [0.025, 3.841, 23.3], [7.026, 2.368, 21.908], [1.772, 2.691, 23.723], [5.482, 3.841, 19.626], [8.441, 1.967, 13.945], [8.907, 8.806, 20.162], [5.18, 6.497, 20.167], [8.776, 7.942, 23.725], [5.609, 7.127, 15.575], [5.274, 10.383, 23.669], [6.872, 2.217, 19.33], [0.026, 7.623, 21.908], [9.795, 10.115, 16.63], [9.98, 3.96, 17.74], [8.773, 10.384, 23.673], [1.467, 4.094, 17.132], [8.776, 1.255, 22.198], [3.525, 9.091, 23.296], [7.03, 9.032, 19.751], [1.774, 7.944, 23.726], [5.176, 1.325, 20.109], [7.266, 0.157, 18.66], [7.027, 10.341, 21.712], [3.524, 7.617, 21.911], [7.047, 7.429, 18.477], [7.936, 3.932, 18.888], [2.346, 1.685, 19.947], [3.5, 7.551, 19.524], [0.024, 2.375, 21.905], [3.601, 0.202, 19.292], [1.354, 6.144, 13.268], [7.026, 7.617, 21.909], [8.772, 5.133, 23.67], [0.302, 8.312, 19.719], [8.822, 5.844, 20.12], [3.422, 3.684, 17.811], [5.275, 2.691, 23.722], [3.521, 5.09, 21.716], [9.839, 4.008, 19.822], [3.937, 0.724, 17.508], [7.022, 5.091, 21.714], [3.524, 2.368, 21.909], [5.273, 5.132, 23.672], [3.523, 3.839, 23.3], [8.776, 2.692, 23.725], [1.772, 1.256, 22.194], [10.346, 7.598, 18.044], [5.275, 7.942, 23.723], [7.025, 3.839, 23.298], [1.774, 5.134, 23.679], [7.982, 3.875, 14.567], [7.03, 7.102, 16.647], [7.46, 8.867, 16.262], [0.056, 8.346, 12.302], [2.111, 7.708, 15.399], [6.241, 8.923, 14.359], [10.084, 7.757, 16.036], [9.134, 2.0, 16.022], [2.226, 1.805, 13.64], [0.257, 0.891, 15.853], [6.978, 2.274, 17.277], [4.134, 9.742, 14.897], [1.821, 6.006, 14.898], [7.838, 5.587, 13.874], [6.283, 5.566, 12.938], [2.833, 4.689, 15.474], [3.272, 1.377, 15.589], [6.656, 5.267, 17.266], [4.532, 5.461, 16.539], [2.137, 9.219, 19.309]]}, "structure_after_r2SCAN": {"cell_angstrom": [10.5, 10.5, 29.0], "elements": "Si O Si Si Si O O O O Si O O Si O O O O O Si O O Si O O Si Si O Si O Si O O O O Si O O Si O Si O O O Si Si O Si Si Si O Si O O O Si O O O O O O O O Si O O O O O Si O O O Hf Hf Hf Hf Hf Hf O Hf O Hf O O O O O Hf Hf O O O O Hf O O O Hf O O O O O Hf O O O O Hf Hf Hf Hf O O O O O O O O Hf O Hf O O O Hf O O O O Hf O O O O Hf O Hf O O Hf O O Al O O O Eu Eu O O Al O O Al Al O O Eu O Eu O", "tags": "11110110001110111110001100100110001001000111100100111100011001000011011112122121111121212221122221111212121121221211221111211221112211222222122211111111111111111111", "positions_angstrom": [[9.173, 7.722, 12.161], [1.117, 0.262, 11.608], [5.712, 8.924, 10.783], [2.328, 7.382, 9.563], [8.864, 7.868, 6.432], [10.305, 2.387, 12.196], [9.345, 4.035, 10.396], [5.533, 2.681, 6.77], [7.373, 4.471, 6.13], [2.384, 2.802, 8.985], [4.505, 9.921, 10.404], [7.604, 1.876, 12.148], [5.193, 5.991, 11.804], [10.433, 10.126, 8.661], [2.348, 8.643, 10.571], [8.582, 1.034, 9.879], [8.661, 8.023, 10.624], [3.343, 1.78, 9.812], [7.765, 7.464, 9.418], [9.747, 3.645, 5.481], [7.304, 3.575, 8.574], [9.928, 2.061, 5.861], [1.867, 10.393, 15.449], [8.31, 6.283, 15.334], [4.35, 5.27, 8.89], [6.373, 3.944, 7.28], [1.668, 6.219, 10.465], [0.784, 9.171, 7.649], [3.167, 4.187, 8.771], [2.048, 5.666, 11.953], [1.363, 4.216, 11.835], [6.188, 0.344, 5.751], [8.029, 0.079, 7.596], [1.421, 7.861, 8.334], [0.215, 3.455, 11.012], [2.064, 2.247, 7.522], [4.922, 0.519, 8.104], [7.283, 0.985, 10.876], [10.311, 8.581, 6.512], [8.949, 4.845, 6.263], [3.718, 6.763, 8.969], [5.35, 7.714, 11.838], [9.078, 6.14, 12.531], [8.499, 4.549, 9.125], [4.636, 0.848, 9.643], [1.906, 10.106, 6.965], [2.13, 1.106, 6.389], [0.981, 1.328, 12.821], [5.07, 1.144, 6.604], [5.334, 5.141, 7.621], [1.501, 9.2, 11.833], [2.451, 9.152, 13.114], [5.954, 1.596, 10.189], [7.736, 5.875, 9.593], [7.746, 10.481, 5.991], [3.649, 1.097, 5.805], [9.071, 6.394, 5.758], [5.207, 5.264, 10.319], [6.821, 9.968, 11.433], [9.815, 1.931, 7.49], [0.899, 1.515, 5.39], [8.366, 8.453, 13.352], [9.45, 4.824, 7.82], [9.256, 0.728, 8.429], [8.181, 7.773, 7.917], [7.981, 8.925, 5.551], [3.659, 5.687, 12.262], [10.385, 0.82, 13.975], [8.751, 1.072, 5.274], [2.816, 9.284, 14.692], [6.307, 8.167, 9.503], [0.975, 2.828, 9.743], [0.651, 5.81, 15.877], [6.982, 9.003, 22.961], [6.835, 5.451, 19.147], [8.732, 6.419, 21.862], [5.229, 1.167, 21.859], [8.288, 3.804, 16.522], [5.23, 6.416, 21.863], [7.368, 0.597, 14.616], [3.377, 3.245, 19.393], [4.836, 8.934, 19.278], [8.029, 0.316, 16.52], [1.601, 6.74, 19.867], [1.729, 10.298, 23.33], [8.793, 2.005, 19.841], [-0.015, 5.01, 21.382], [1.327, 2.387, 16.213], [-0.019, 9.006, 22.961], [1.73, 6.417, 21.866], [-0.023, 10.26, 21.377], [3.215, 6.238, 17.712], [1.472, 4.025, 19.087], [3.478, 10.255, 21.375], [-0.019, 3.753, 22.963], [6.982, 2.28, 21.571], [1.728, 2.604, 23.387], [5.484, 3.763, 19.281], [8.614, 1.948, 13.79], [8.847, 8.745, 19.894], [5.136, 6.384, 19.838], [8.732, 7.854, 23.388], [5.66, 7.232, 15.459], [5.23, 10.296, 23.332], [6.846, 2.142, 19.038], [-0.018, 7.536, 21.571], [9.912, 10.191, 16.535], [10.024, 4.076, 17.507], [8.728, 10.296, 23.336], [1.522, 4.26, 16.935], [8.732, 1.168, 21.861], [3.481, 9.003, 22.96], [6.981, 8.969, 19.477], [1.73, 7.857, 23.39], [5.091, 1.292, 19.796], [7.212, 0.1, 18.404], [6.982, 10.253, 21.376], [3.48, 7.529, 21.574], [7.013, 7.355, 18.249], [7.961, 3.842, 18.653], [2.282, 1.518, 19.658], [3.419, 7.391, 19.231], [-0.02, 2.288, 21.568], [3.551, 0.031, 19.029], [1.408, 6.409, 13.193], [6.982, 7.53, 21.572], [8.728, 5.046, 23.333], [0.224, 8.234, 19.397], [8.814, 5.788, 19.821], [3.468, 3.453, 17.43], [5.231, 2.604, 23.386], [3.477, 5.003, 21.38], [9.853, 3.926, 19.542], [3.971, 0.628, 17.306], [6.978, 5.004, 21.378], [3.48, 2.28, 21.572], [5.228, 5.045, 23.335], [3.479, 3.752, 22.963], [8.732, 2.604, 23.389], [1.728, 1.169, 21.858], [10.188, 7.605, 17.735], [5.231, 7.855, 23.386], [6.981, 3.752, 22.961], [1.73, 5.047, 23.342], [8.108, 3.846, 14.372], [7.117, 7.096, 16.453], [7.672, 8.831, 16.089], [0.152, 8.38, 12.102], [2.471, 7.813, 15.309], [6.329, 9.007, 14.155], [9.997, 7.898, 15.659], [9.222, 2.021, 15.856], [2.309, 1.859, 13.465], [0.386, 0.943, 15.745], [7.018, 2.239, 17.008], [4.301, 9.941, 14.712], [1.952, 6.193, 14.792], [7.919, 5.535, 13.697], [6.31, 5.541, 12.877], [2.862, 4.731, 15.202], [3.385, 1.694, 15.51], [6.745, 5.21, 17.017], [4.602, 5.462, 16.283], [2.101, 9.071, 18.98]]}, "run_times": ["melt and quench of 2 cells with the learned potential PET-MAD, 64 runs (164 atoms): 2,429 to 6,359 s each on 4 vCPUs (AMD EPYC, Intel Xeon).", "r²SCAN relaxation in VASP, 128 runs (164 atoms): 1,006 to 4,947 s each on 16 vCPUs (AMD EPYC, Intel Xeon).", "HSE06 single point in VASP, 4 runs (164 atoms): 1,212 to 1,855 s each on 16 vCPUs (AMD EPYC)."]}